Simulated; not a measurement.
{"formula": "Li2W2O7", "space_group": "P-1", "property": "point defect", "of": {"defect": "O vacancy", "site": ["O", "2i", 0.0799, 0.7118, 0.8679]}, "method": {"name": "HSE06 supercell at one k-point, with the atoms held where r²SCAN left them after a search in PBEsol, and corrected for its size", "program": "VASP 6.6.1, with our DFT code for the band gap and the permittivities, and pydefect 0.10.1 for the correction", "known_error": "Seven anion vacancies' levels were 0.5 eV from measured ones on average."}, "notes": ["In such a compound of W, HSE06's gap may be too wide as well as too narrow, and the levels' depths err with it.", "The remaining notes are on the crystal's structure and ground state.", "In a wide-gap oxide of Ti, V, Nb, Ta, Mo or W, the gap in r²SCAN is typically 0 to 15% below the measured edge of absorption, by our tests."], "caution": "The crystal's structure or ground state is in some doubt; see the notes after the results.", "values": {"host_band_gap_eV": 5.11, "stable_charges": [2, 1, 0], "transition_levels": [{"charges": "+2/+1", "above_valence_band_eV": 3.21, "below_conduction_band_eV": 1.9}, {"charges": "+1/0", "above_valence_band_eV": 4.48, "below_conduction_band_eV": 0.63}]}, "structure": {"cell": {"a": 5.06, "b": 7.049, "c": 8.33, "alpha": 69.66, "beta": 77.44, "gamma": 84.82}, "sites": [["Li", "2i", 0.3093, 0.2394, 0.4046], ["Li", "2i", 0.1409, 0.5024, 0.7666], ["W", "2i", 0.1873, 0.9507, 0.8354], ["W", "2i", 0.3017, 0.7466, 0.3221], ["O", "2i", 0.0497, 0.1063, 0.6323], ["O", "2i", 0.0799, 0.7118, 0.8679], ["O", "2i", 0.1801, 0.9144, 0.0749], ["O", "2i", 0.1789, 0.5217, 0.3201], ["O", "2i", 0.3553, 0.6868, 0.5362], ["O", "2i", 0.3529, 0.2522, 0.7999], ["O", "2i", 0.4607, 0.0623, 0.266]], "relaxed_in": "r²SCAN", "starting_structure": "a calculated one from the Materials Project"}, "ground_state": {"method": "r²SCAN", "program": "our DFT code", "energy_above_hull_meV_per_atom": 0, "magnetic_order": "none"}, "notes_on_the_results": {"notes": ["Charges from +2 to −2 were calculated, in a supercell of 88 atoms whose images lie 9.6 Å apart. There, at one mean-value k-point, away from Γ, VASP relaxed 14 defect structures with PBEsol, and then, with r²SCAN, the best at each charge that the defect held. A relaxation stops, often at its first step in the second functional, once it is predicted to gain under 4 meV more in the first or 8 meV in the second, and that gain is counted. One that runs out of steps may have up to 50 meV left. The size correction (after Kumagai and Oba) uses a static permittivity of 5.9 to 11.6 by axis. Of three sites it is on the one that is lowest at a charge of +2, by 0.53 and 0.93 eV in PBEsol. Its other charges were started only there, and on another site its levels may differ. Of the seven sites that O has, only three were calculated.", "VASP then ran HSE06 on three of the defect's structures and on the perfect cell, with the atoms held. Those are the states that were stable in r²SCAN or might become so, and the hybrid hasn't tested any other charge. The valence-band top is the perfect cell's highest level, moved by r²SCAN's step from its k-point to the true top, and the gap of 5.1 eV is HSE06's by our DFT code. These values leave out spin–orbit coupling, which narrows the ground state's gap by 0.03 eV.", "As the Fermi level rises through the gap, the defect's charge goes from +2 to +1, then 0. (+2/+1) lies 3.21 eV above the valence-band top and 1.90 eV below the conduction-band bottom. (+1/0) lies 4.48 eV above the valence-band top and 0.63 eV below the conduction-band bottom. No negative state was found to be stable in the gap.", "Counting from the valence-band top, the study from r²SCAN's energies, in the same gap, has (+2/+1) at 3.29 eV; (+1/0) at 4.34 eV.", "At a charge of +2, its nearest W (at first 1.73 Å away) moves about 0.6 Å outwards, and its nearest Li (at first 1.91 Å away) moves about 0.25 Å outwards. At a charge of +1, with one unpaired electron and 79% of the atoms' spin on one W, its nearest W (at first 1.73 Å away) moves about 0.55 Å outwards, and its nearest Li (at first 1.91 Å away) moves about 0.25 Å outwards. At a charge of 0, its nearest W (at first 1.73 Å away) moves about 0.15 Å inwards, and its nearest Li (at first 1.91 Å away) moves about 0.1 Å inwards.", "The remaining notes are on the crystal's structure and ground state.", "The crystal's relaxation moved far from the starting structure."]}, "run_times": {"this_property": ["Our DFT code, r²SCAN single point (22 atoms, 45 k-points): 18 s on 4 vCPUs (AMD EPYC).", "Our DFT code, HSE06 single point with band energies (22 atoms, 24 k-points, bands at 4 k-points): 87 s on 16 vCPUs (AMD EPYC).", "Our DFT code, r²SCAN single point with band energies (22 atoms, 72 k-points, bands at 4 k-points): 10 s on 16 vCPUs (AMD EPYC).", "Our DFT code, r²SCAN DFPT Γ-point phonons, permittivity and Born charges with their ground state (22 atoms, 45 k-points, further k-points of its own for the field's response): 45 s on 16 vCPUs (AMD EPYC).", "pydefect, finite-size charge corrections, 15 runs: 2 s each on 4 vCPUs, summing to 30 s.", "Its runs, timed or not, include those on the perfect crystal, and the semilocal search for the defect's structures."]}}